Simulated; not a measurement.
{"formula": "AmB4O7", "space_group": "Pmn2_1", "property": "band gap", "method": {"name": "HSE06, without phonons or spin–orbit coupling", "program": "our DFT code", "known_error": "We have no test on such magnets, and in our tests on four magnetic dioxides of actinides HSE06 missed the measured gap by 0.3 eV on average."}, "notes": ["With americium this gap may depend on the code: in our one test, of its diiodide, VASP's was 0.4 eV narrower than our DFT code's.", "Spin–orbit coupling, which is left out, splits a partly filled f shell, and may change this gap markedly.", "The remaining notes are on the crystal's structure and ground state.", "Nearly all the compounds of Am from which the hull is built are copies of like elements' compounds, so a missing competing phase is likelier than usual.", "A partly filled 5f shell has several states in r²SCAN, and a calculation can end in one that is up to 0.1 eV per atom above the lowest, with another gap and another ranking of the magnetic orders. In our tests against measurement, r²SCAN bound trivalent americium too weakly, by about 0.8 eV for each Am atom, and tetravalent by 0.4. So it can make americium divalent where it really isn't.", "The ground state's moments on americium are the spins alone, without the orbital moments that spin–orbit coupling brings. In trivalent americium, the usual kind, the orbital moment cancels the spin, so americium may really have no moment.", "r²SCAN puts the filled 5f levels of americium too high and the empty ones too low, so the real gap may be much wider than r²SCAN's, as it was by 1.5 to 2 eV in our tests of three dioxides.", "r²SCAN can choose the wrong magnetic order, or give one to a crystal that really has none."], "caution": "The crystal's structure or ground state is in some doubt; see the notes after the results.", "structure": {"cell": {"a": 10.775, "b": 4.449, "c": 4.248}, "sites": [["Am", "2a", 0, 0.2102, 0], ["B", "4b", 0.1218, 0.6741, 0.4736], ["B", "4b", 0.2487, 0.8224, 0.9988], ["O", "2a", 0, 0.769, 0.5799], ["O", "4b", 0.136, 0.728, 0.139], ["O", "4b", 0.1429, 0.359, 0.5447], ["O", "4b", 0.2212, 0.8697, 0.6428]], "relaxed_in": "r²SCAN", "starting_structure": "a guess, made by putting other elements into another crystal's structure, with its cell estimated from like compounds, by learned potentials and a fit to DFT's volumes"}, "values": {"band_gap_eV": 3.75, "gap_type": "direct", "valence_top_at": "Γ", "conduction_bottom_at": "Γ", "least_direct_gap_eV": 3.75, "band_gap_with_spin_orbit_eV": null}, "ground_state": {"method": "r²SCAN", "program": "our DFT code", "energy_above_hull_meV_per_atom": 0, "band_gap_eV": 2.24, "band_gap_with_spin_orbit_eV": 1.55, "magnetic_order": "ferromagnetic", "kind_of_order_is_decided_in_this_method": false}, "notes_on_the_results": {"notes": ["Both edges belong to the majority spin.", "HSE06 with spin–orbit coupling isn't set up here for magnets. The change that the coupling makes in r²SCAN would leave a gap of 3.07 eV, but what it does to this partly filled shell there needn't hold in HSE06.", "The remaining notes are on the crystal's structure and ground state.", "The magnetic order is undecided, since the lowest states are too close to rank with confidence.", "The gap depends on the order: in r²SCAN and on the same k-points, another state, with opposed spins and no net moment, has a gap that is 0.35 eV wider."]}, "run_times": {"this_property": ["Our DFT code, HSE06 single point with band energies (24 atoms, 36 k-points, bands at 4 k-points, spin-polarised): 1.8 min on 16 vCPUs (AMD EPYC).", "Our DFT code, PBEsol+U single point (24 atoms, 18 k-points, spin-polarised): 37 s on 4 vCPUs (Intel Xeon).", "Our DFT code, HSE06 single point (24 atoms, 36 k-points, spin-polarised): 1.7 min on 16 vCPUs (Intel Xeon).", "Together these used 60 vCPU-minutes."]}}